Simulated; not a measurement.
{"material": "amorphous SiO₂/largely crystalline HfO₂ with an oxide layer of 75% P and 25% In", "family": "dipole layers between amorphous silica and largely crystalline hafnia", "design": {"dopant": "P", "codopant": "In", "share": 25}, "added_cations_1e14_per_cm2": {"In": 1.81, "P": 5.44}, "method": "Learned potentials made this structure. NEP89 quenched the two films, and PET-MAD relaxed them, and then, with every mass set to 25 u, melted the middle of the stack at 5000 K, held it at 3200 K for 4.5 ps, cooled it to 1400 K in 9 ps and then to 100 K, and relaxed it. r²SCAN at 500 eV (PAW, Γ point, dipole correction) then relaxed it for up to 12 steps, towards 0.12 eV/Å. Atoms tagged 0 stayed where the potentials put them, and those tagged 2 moved as one body. The undoped stacks' and crystalline oxides' values were calculated beforehand in the DFT code, with the same PAW files. A threshold shift is the vacuum step of a blank, which is the same stack with a layer of HfO₂, less this stack's. In trials with P alone, no chain of bonds joined the silica to the hafnia in 3 of 16 cells. The shift of such a cell is that of two separate faces with the oxide between them, and not of a bonded gate stack.", "check_against_measurements": "This method missed its check: for six elements, differences between mean shifts were 0.32 V off, where 0.25 was allowed and predicting no change gives 0.44. That supports a large change's direction, and not its size. The other quantities are unchecked. No measured shift was compared for In. No measured shift was compared for P.", "limits": "There is no silicon channel, gate metal or fixed charge, and the layer was put at the interface by hand. The potentials have no explicit long-range electrostatics. PET-MAD's energies favour large dipoles more than r²SCAN's do, so it probably exaggerates differences between layers. The slab's free faces can set its gap. The melt's height is fixed by an assumed volume for each oxide, which the added thickness mostly repeats.", "note": "This is one small glass. Its step scatters from glass to glass by 0.6 to 1.2 V, depending on the layer, so only the mean of many is a prediction. A state's shares are as the DFT code divides it among the atoms, and another division would give other shares.", "zero_of_the_shifts": "The blank only adds HfO₂ to HfO₂, which should shift nothing, yet its vacuum step lies 0.26 ± 0.05 V from that of the stack with no layer, for an unknown cause. So the zero of these shifts is unsure by about that much, and those from the blank were mostly more negative than the measured ones.", "threshold_shift_of_all_cells_V": {"mean": -0.354, "standard_error": 0.098, "cells": 124, "mean_from_the_stack_with_no_layer": -0.081}, "r2SCAN": {"vacuum_step_hafnia_less_silica_eV": -1.076, "slab_gap_eV": 3.798, "highest_filled_state_shares": {"Si": 0.0, "O": 0.95, "Hf": 0.05, "P": 0.0, "In": 0.0}, "lowest_empty_state_shares": {"Si": 0.02, "O": 0.51, "Hf": 0.03, "P": 0.05, "In": 0.4}, "threshold_shift_V": -0.857, "largest_force_left_eV_per_angstrom": 0.07, "dopants": {"In": {"effective_coordination_number": 3.92, "oxygen_bond_angstrom": 2.064, "share_of_its_oxygens_on_Si": 0.12, "share_of_its_oxygens_on_Hf": 0.12}, "P": {"effective_coordination_number": 3.92, "oxygen_bond_angstrom": 1.539, "share_of_its_oxygens_on_Si": 0.05, "share_of_its_oxygens_on_Hf": 0.59}}, "Si_O_Si_bridges": 47, "oxygens_on_one_Si": 2, "O_O_bonds": 0}, "structure_from_the_learned_potentials": {"cell_angstrom": [10.5, 10.5, 30.0], "elements": "Si O O O O Si Si O O O Si O Si O O Si Si O Si Si O O O O O O O Si O O Si O O O O O O O Si O Si Si O O Si O Si O O O O Si O O O O Si O O O Si O O Si O O Si O O Si Si Si O Hf Hf O O O O O O O O Hf O Hf O O O O O Hf O Hf O Hf O O O O O Hf Hf O O Hf Hf O O O O O Hf Hf O O O O Hf Hf O O O O Hf Hf O O O O Hf Hf O O Hf Hf O Hf Hf O O O Hf O O O P In O P O O O O P P In O O O O O O P O O O P O O", "tags": "00000101101101110010101010110010110000110110010101101101111000011010010022122212111111222121212112212111221211122211112212211211122222211221221111111111111111111111111111", "positions_angstrom": [[2.89, 8.423, 5.793], [7.888, 6.806, 6.141], [8.286, 2.009, 7.12], [9.665, 8.575, 5.645], [4.387, 8.602, 5.218], [9.309, 1.865, 12.554], [6.776, 9.222, 8.675], [4.147, 3.275, 9.848], [0.546, 5.042, 12.917], [8.072, 8.752, 7.811], [10.452, 8.53, 11.164], [10.332, 7.338, 10.024], [1.938, 3.24, 6.86], [7.388, 10.45, 9.582], [8.546, 6.008, 12.892], [9.238, 6.128, 9.814], [1.843, 8.073, 8.334], [3.144, 2.26, 6.381], [7.979, 7.253, 12.014], [1.388, 6.0, 6.335], [6.295, 2.087, 10.521], [4.971, 0.527, 5.628], [1.264, 8.272, 12.094], [1.742, 9.541, 5.436], [9.647, 4.861, 10.735], [8.966, 5.626, 8.33], [7.884, 6.72, 10.473], [9.538, 4.823, 12.364], [0.643, 9.047, 7.793], [0.4, 2.81, 6.556], [0.471, 0.978, 10.075], [2.182, 4.626, 6.097], [4.021, 8.352, 11.833], [7.428, 0.131, 18.508], [7.006, 9.18, 5.383], [5.868, 2.868, 6.072], [1.496, 6.551, 7.866], [10.315, 5.756, 6.037], [2.609, 7.698, 11.373], [5.927, 8.368, 9.808], [8.16, 8.385, 6.216], [6.919, 0.679, 10.973], [8.052, 0.962, 12.093], [10.125, 0.452, 6.165], [8.85, 5.644, 6.706], [2.052, 1.406, 9.986], [0.329, 9.528, 6.255], [2.409, 8.132, 9.824], [4.987, 1.571, 8.132], [10.359, 1.81, 11.331], [2.682, 6.124, 11.647], [9.874, 1.693, 7.137], [0.167, 9.937, 10.424], [5.795, 10.235, 11.659], [2.157, 7.042, 5.358], [6.506, 7.797, 12.369], [5.542, 8.66, 11.368], [1.89, 3.758, 11.053], [9.086, 8.465, 12.039], [5.635, 9.435, 7.548], [4.702, 1.822, 6.539], [6.578, 3.609, 8.434], [3.113, 8.473, 7.41], [2.048, 4.774, 12.287], [9.927, 1.326, 13.981], [1.97, 3.516, 8.445], [2.554, 2.967, 9.842], [10.328, 1.296, 8.622], [8.047, 4.34, 6.242], [5.51, 2.659, 9.24], [7.188, 3.207, 6.964], [5.518, 9.542, 5.934], [3.508, 2.067, 22.955], [0.008, 0.597, 24.348], [1.859, 7.376, 19.406], [7.004, 2.067, 22.959], [5.253, 4.554, 24.724], [5.259, 6.995, 24.775], [0.19, 8.613, 19.195], [5.26, 9.804, 24.721], [9.204, 1.513, 16.402], [8.496, 6.034, 17.624], [8.759, 8.637, 20.947], [5.141, 7.153, 19.448], [10.346, 0.462, 18.563], [10.319, 4.374, 20.569], [0.005, 4.595, 22.767], [0.002, 7.318, 22.962], [0.013, 9.846, 22.763], [3.577, 8.39, 19.442], [1.761, 9.801, 24.718], [7.123, 9.127, 17.259], [3.505, 4.595, 22.769], [3.628, 4.371, 20.658], [0.006, 2.069, 22.961], [6.946, 4.402, 20.684], [0.314, 8.172, 15.492], [3.506, 7.316, 22.965], [8.754, 4.554, 24.723], [2.937, 4.153, 13.453], [7.01, 7.314, 22.956], [0.267, 9.49, 17.213], [9.047, 7.245, 19.258], [0.318, 6.07, 19.537], [1.76, 1.743, 24.771], [3.509, 0.597, 24.346], [7.156, 9.853, 20.502], [8.752, 6.999, 24.782], [0.697, 2.891, 15.544], [1.747, 0.602, 20.787], [8.634, 3.366, 21.198], [3.512, 9.841, 22.764], [7.006, 5.848, 24.351], [8.754, 3.184, 23.25], [8.731, 0.727, 20.575], [4.108, 4.53, 16.359], [1.78, 8.513, 21.126], [3.227, 5.879, 19.406], [7.005, 0.599, 24.35], [8.756, 8.434, 23.247], [5.127, 0.758, 20.159], [1.754, 4.551, 24.723], [8.76, 9.807, 24.715], [7.025, 8.03, 19.079], [8.812, 1.83, 18.514], [1.756, 8.432, 23.247], [6.567, 5.126, 16.249], [10.139, 3.139, 19.101], [8.032, 3.552, 17.45], [5.254, 1.747, 24.777], [5.255, 3.186, 23.249], [5.259, 8.432, 23.248], [1.75, 6.993, 24.777], [7.007, 9.844, 22.766], [0.001, 5.847, 24.353], [10.495, 10.216, 20.57], [1.749, 3.755, 21.073], [1.757, 3.185, 23.247], [3.503, 5.846, 24.354], [8.504, 5.773, 20.477], [8.754, 1.747, 24.777], [7.007, 4.592, 22.768], [3.368, 10.031, 20.622], [5.328, 5.819, 20.87], [5.414, 8.736, 21.043], [5.096, 1.348, 17.684], [5.241, 1.967, 19.164], [4.626, 8.467, 15.271], [5.282, 3.332, 21.26], [5.07, 5.697, 16.161], [2.727, 7.82, 14.934], [9.018, 8.584, 17.368], [1.408, 5.915, 16.003], [0.816, 0.385, 15.819], [7.46, 4.923, 17.545], [10.422, 1.576, 15.468], [2.294, 4.19, 15.336], [6.514, 9.075, 15.425], [4.959, 6.791, 17.266], [4.996, 6.389, 14.825], [3.022, 0.157, 18.442], [6.656, 2.542, 19.316], [4.076, 2.947, 19.187], [4.161, 0.039, 17.45], [1.84, 8.004, 17.333], [8.914, 3.408, 12.823], [6.473, 5.14, 18.726], [1.574, 7.414, 15.835], [5.11, 9.373, 17.794], [3.804, 10.401, 15.991]]}, "structure_after_r2SCAN": {"cell_angstrom": [10.5, 10.5, 30.0], "elements": "Si O O O O Si Si O O O Si O Si O O Si Si O Si Si O O O O O O O Si O O Si O O O O O O O Si O Si Si O O Si O Si O O O O Si O O O O Si O O O Si O O Si O O Si O O Si Si Si O Hf Hf O O O O O O O O Hf O Hf O O O O O Hf O Hf O Hf O O O O O Hf Hf O O Hf Hf O O O O O Hf Hf O O O O Hf Hf O O O O Hf Hf O O O O Hf Hf O O Hf Hf O Hf Hf O O O Hf O O O P In O P O O O O P P In O O O O O O P O O O P O O", "tags": "00000101101101110010101010110010110000110110010101101101111000011010010022122212111111222121212112212111221211122211112212211211122222211221221111111111111111111111111111", "positions_angstrom": [[2.89, 8.423, 5.793], [7.888, 6.806, 6.141], [8.286, 2.009, 7.12], [9.665, 8.575, 5.645], [4.387, 8.602, 5.218], [9.311, 1.882, 12.483], [6.776, 9.222, 8.675], [4.143, 3.31, 9.832], [0.566, 5.094, 12.881], [8.072, 8.752, 7.811], [10.447, 8.55, 11.16], [10.33, 7.361, 10.013], [1.938, 3.24, 6.86], [7.372, 10.452, 9.577], [8.552, 6.025, 12.881], [9.238, 6.145, 9.808], [1.843, 8.073, 8.334], [3.144, 2.26, 6.381], [7.98, 7.265, 12.006], [1.388, 6.0, 6.335], [6.249, 2.084, 10.516], [4.971, 0.527, 5.628], [1.262, 8.272, 12.079], [1.742, 9.541, 5.436], [9.635, 4.88, 10.731], [8.966, 5.626, 8.33], [7.885, 6.745, 10.46], [9.554, 4.844, 12.36], [0.643, 9.047, 7.793], [0.4, 2.81, 6.556], [0.488, 0.996, 10.062], [2.182, 4.626, 6.097], [4.023, 8.362, 11.889], [7.422, -0.231, 18.156], [7.006, 9.18, 5.383], [5.868, 2.868, 6.072], [1.496, 6.551, 7.866], [10.315, 5.756, 6.037], [2.607, 7.7, 11.375], [5.907, 8.369, 9.798], [8.16, 8.385, 6.216], [6.896, 0.691, 10.959], [8.038, 0.998, 12.045], [10.125, 0.452, 6.165], [8.85, 5.644, 6.706], [2.072, 1.416, 9.992], [0.329, 9.528, 6.255], [2.436, 8.132, 9.821], [4.987, 1.571, 8.132], [10.335, 1.876, 11.247], [2.721, 6.133, 11.641], [9.874, 1.693, 7.137], [0.189, 9.961, 10.439], [5.787, 10.234, 11.65], [2.157, 7.042, 5.358], [6.493, 7.789, 12.344], [5.54, 8.666, 11.352], [1.854, 3.811, 10.993], [9.071, 8.49, 12.019], [5.635, 9.435, 7.548], [4.702, 1.822, 6.539], [6.578, 3.609, 8.434], [3.113, 8.473, 7.41], [2.056, 4.783, 12.25], [9.98, 1.211, 13.807], [1.97, 3.516, 8.445], [2.555, 2.982, 9.838], [10.328, 1.296, 8.622], [8.047, 4.34, 6.242], [5.496, 2.673, 9.231], [7.188, 3.207, 6.964], [5.518, 9.542, 5.934], [3.494, 1.69, 22.586], [-0.007, 0.22, 23.98], [1.862, 7.018, 19.012], [6.989, 1.69, 22.591], [5.238, 4.178, 24.356], [5.244, 6.619, 24.407], [0.205, 8.275, 18.832], [5.245, 9.427, 24.352], [9.189, 1.237, 16.181], [8.385, 5.82, 17.232], [8.768, 8.28, 20.589], [5.146, 6.804, 19.123], [10.3, 0.13, 18.285], [10.319, 4.029, 20.194], [-0.01, 4.218, 22.399], [-0.012, 6.941, 22.594], [-0.002, 9.469, 22.395], [3.569, 8.025, 19.076], [1.746, 9.424, 24.35], [7.078, 8.753, 16.907], [3.491, 4.219, 22.401], [3.616, 4.02, 20.284], [-0.009, 1.693, 22.593], [6.929, 4.048, 20.321], [0.369, 8.014, 15.112], [3.491, 6.939, 22.597], [8.739, 4.178, 24.355], [2.93, 4.067, 13.364], [6.996, 6.937, 22.588], [0.265, 9.224, 16.905], [9.05, 6.919, 18.905], [0.31, 5.72, 19.151], [1.745, 1.366, 24.403], [3.494, 0.22, 23.978], [7.136, 9.497, 20.134], [8.737, 6.622, 24.414], [0.653, 2.719, 15.454], [1.731, 0.219, 20.458], [8.609, 2.998, 20.797], [3.497, 9.464, 22.396], [6.992, 5.471, 23.983], [8.74, 2.808, 22.882], [8.694, 0.366, 20.273], [4.065, 4.434, 16.118], [1.772, 8.126, 20.76], [3.241, 5.526, 19.023], [6.99, 0.222, 23.982], [8.741, 8.057, 22.879], [5.084, 0.414, 19.78], [1.739, 4.174, 24.355], [8.745, 9.43, 24.347], [7.023, 7.707, 18.775], [8.782, 1.514, 18.277], [1.741, 8.055, 22.879], [6.543, 4.703, 15.91], [10.22, 2.754, 18.773], [8.111, 3.311, 17.234], [5.239, 1.371, 24.409], [5.24, 2.81, 22.881], [5.244, 8.056, 22.88], [1.735, 6.616, 24.409], [6.992, 9.467, 22.398], [-0.013, 5.47, 23.985], [10.476, 9.843, 20.242], [1.743, 3.426, 20.716], [1.742, 2.808, 22.879], [3.488, 5.469, 23.986], [8.501, 5.41, 20.079], [8.739, 1.37, 24.408], [6.992, 4.215, 22.4], [3.352, 9.659, 20.256], [5.311, 5.47, 20.546], [5.385, 8.385, 20.69], [5.018, 1.018, 17.298], [5.19, 1.615, 18.777], [4.62, 8.213, 14.704], [5.268, 2.97, 20.888], [5.135, 5.474, 15.822], [2.749, 7.339, 14.601], [9.015, 8.32, 17.014], [1.209, 5.689, 15.756], [0.856, 0.211, 15.607], [7.434, 4.633, 17.219], [10.435, 1.385, 15.308], [2.234, 4.001, 15.228], [6.472, 8.871, 15.076], [5.166, 6.586, 16.907], [5.13, 6.135, 14.47], [2.964, -0.217, 18.065], [6.602, 2.195, 18.912], [4.027, 2.598, 18.821], [4.12, -0.328, 17.088], [1.856, 7.742, 16.976], [8.962, 3.419, 12.834], [6.428, 4.826, 18.391], [1.543, 7.152, 15.507], [5.108, 9.08, 17.498], [3.765, 10.015, 15.628]]}, "run_times": ["melt and quench of 2 cells with the learned potential PET-MAD, 64 runs (170 atoms): 2,141 to 4,055 s each on 4 vCPUs (AMD EPYC, Intel Xeon).", "r²SCAN relaxation, 128 runs (170 atoms): 120 to 1,456 s each on 16 vCPUs (AMD EPYC, Intel Xeon).", "HSE06 single point, 4 runs (170 atoms): 403 to 1,291 s each on 16 vCPUs (AMD EPYC, Intel Xeon)."]}